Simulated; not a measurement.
{"formula": "NaClO2·3H2O", "space_group": "P-1", "property": "infrared spectrum", "method": {"name": "r²SCAN+rVV10, from the harmonic vibrations at Γ and the Born charges, with the response to a field in r²SCAN", "program": "dft", "known_error": "In our tests of r²SCAN on 200 measured infrared and Raman lines of 41 crystals, half of the frequencies were within 1.6% and nine in ten within 7%, soft ones worst, but no intensity was compared with a measurement."}, "notes": ["By symmetry, the optical modes are 39Ag, seen in Raman spectra alone; and 36Au, seen in infrared spectra alone.", "Only a few kinds of bond are examined in naming a mode's motion, so it may also stretch others.", "The lines are at their harmonic, transverse frequencies. Stability away from Γ wasn't calculated. Intensities are areas, averaged over directions and for a mole of the formula as it's written. A relative one has the largest as 100, and is null where symmetry forbids the line. Only the main shares of the kinetic energy are given.", "Harmonic stretches of bonds to H lie several per cent above the real ones.", "The remaining notes are on the crystal's structure and ground state.", "The gap in r²SCAN+rVV10 is typically 20 to 30% too narrow, by our tests."], "structure": {"cell": {"a": 5.301, "b": 6.348, "c": 8.625, "alpha": 72.03, "beta": 86.16, "gamma": 69.78}, "sites": [["Na", "2i", 0.2326, 0.0459, 0.1014], ["H", "2i", 0.0968, 0.9391, 0.6461], ["H", "2i", 0.124, 0.8143, 0.4342], ["H", "2i", 0.2005, 0.1832, 0.7591], ["H", "2i", 0.2392, 0.5952, 0.0684], ["H", "2i", 0.3125, 0.3778, 0.7615], ["H", "2i", 0.3601, 0.7253, 0.9153], ["Cl", "2i", 0.3904, 0.3264, 0.3766], ["O", "2i", 0.0114, 0.9111, 0.3352], ["O", "2i", 0.2153, 0.7517, 0.99], ["O", "2i", 0.3153, 0.663, 0.6243], ["O", "2i", 0.3211, 0.2172, 0.8217], ["O", "2i", 0.3219, 0.3168, 0.2053]], "relaxed_in": "r²SCAN+rVV10", "starting_structure": "a measured one from the Crystallography Open Database"}, "values": {"infrared_active_lines": 36, "strongest_line_cm-1": 3333, "its_intensity_km_per_mol": 1557, "total_intensity_km_per_mol": 9335, "highest_polar_longitudinal_frequency_cm-1": 3641, "lines": [{"frequency_cm-1": 67, "symmetry": "Au", "relative_intensity": 0, "raman_active": false, "kinetic_energy": "Cl 58%, O 23%, Na 16%"}, {"frequency_cm-1": 68, "symmetry": "Ag", "relative_intensity": null, "raman_active": true, "kinetic_energy": "Cl 52%, O 45%", "motion": "shifts ClO₂ groups"}, {"frequency_cm-1": 79, "symmetry": "Ag", "relative_intensity": null, "raman_active": true, "kinetic_energy": "O 56%, Cl 27%"}, {"frequency_cm-1": 80, "symmetry": "Au", "relative_intensity": 0, "raman_active": false, "kinetic_energy": "O 58%, Cl 33%"}, {"frequency_cm-1": 91, "symmetry": "Ag", "relative_intensity": null, "raman_active": true, "kinetic_energy": "Cl 56%, O 37%", "motion": "shifts ClO₂ groups"}, {"frequency_cm-1": 101, "symmetry": "Ag", "relative_intensity": null, "raman_active": true, "kinetic_energy": "O 64%, Cl 22%"}, {"frequency_cm-1": 104, "symmetry": "Au", "relative_intensity": 0, "raman_active": false, "kinetic_energy": "O 64%, Na 18%"}, {"frequency_cm-1": 106, "symmetry": "Ag", "relative_intensity": null, "raman_active": true, "kinetic_energy": "O 66%, Cl 24%"}, {"frequency_cm-1": 112, "symmetry": "Au", "relative_intensity": 0, "raman_active": false, "kinetic_energy": "O 65%, Na 15%"}, {"frequency_cm-1": 134, "symmetry": "Ag", "relative_intensity": null, "raman_active": true, "kinetic_energy": "O 68%, Na 24%", "motion": "shifts H₂O groups"}, {"frequency_cm-1": 142, "symmetry": "Ag", "relative_intensity": null, "raman_active": true, "kinetic_energy": "O 78%"}, {"frequency_cm-1": 147, "symmetry": "Ag", "relative_intensity": null, "raman_active": true, "kinetic_energy": "O 63%, Na 18%", "motion": "shifts H₂O groups"}, {"frequency_cm-1": 152, "symmetry": "Au", "relative_intensity": 1, "raman_active": false, "kinetic_energy": "O 86%"}, {"frequency_cm-1": 167, "symmetry": "Au", "relative_intensity": 0, "raman_active": false, "kinetic_energy": "O 79%", "motion": "shifts H₂O groups"}, {"frequency_cm-1": 170, "symmetry": "Ag", "relative_intensity": null, "raman_active": true, "kinetic_energy": "O 77%, Na 17%", "motion": "shifts H₂O groups"}, {"frequency_cm-1": 183, "symmetry": "Ag", "relative_intensity": null, "raman_active": true, "kinetic_energy": "O 67%, Na 24%", "motion": "shifts H₂O groups"}, {"frequency_cm-1": 193, "symmetry": "Au", "relative_intensity": 1, "raman_active": false, "kinetic_energy": "O 80%", "motion": "shifts H₂O groups"}, {"frequency_cm-1": 198, "symmetry": "Au", "relative_intensity": 0, "raman_active": false, "kinetic_energy": "O 77%", "motion": "shifts H₂O groups"}, {"frequency_cm-1": 200, "symmetry": "Ag", "relative_intensity": null, "raman_active": true, "kinetic_energy": "O 78%", "motion": "shifts H₂O groups"}, {"frequency_cm-1": 207, "symmetry": "Ag", "relative_intensity": null, "raman_active": true, "kinetic_energy": "O 73%, Na 18%", "motion": "shifts H₂O groups"}, {"frequency_cm-1": 221, "symmetry": "Au", "relative_intensity": 0, "raman_active": false, "kinetic_energy": "O 82%", "motion": "shifts H₂O groups"}, {"frequency_cm-1": 235, "symmetry": "Au", "relative_intensity": 7, "raman_active": false, "kinetic_energy": "O 56%, Na 41%"}, {"frequency_cm-1": 237, "symmetry": "Ag", "relative_intensity": null, "raman_active": true, "kinetic_energy": "O 77%, Na 17%"}, {"frequency_cm-1": 245, "symmetry": "Ag", "relative_intensity": null, "raman_active": true, "kinetic_energy": "O 57%, Na 39%"}, {"frequency_cm-1": 251, "symmetry": "Ag", "relative_intensity": null, "raman_active": true, "kinetic_energy": "O 74%, Na 20%", "motion": "shifts H₂O groups"}, {"frequency_cm-1": 254, "symmetry": "Au", "relative_intensity": 7, "raman_active": false, "kinetic_energy": "O 71%, Na 24%"}, {"frequency_cm-1": 258, "symmetry": "Ag", "relative_intensity": null, "raman_active": true, "kinetic_energy": "O 63%, Na 31%"}, {"frequency_cm-1": 260, "symmetry": "Au", "relative_intensity": 2, "raman_active": false, "kinetic_energy": "O 59%, Na 34%", "motion": "shifts H₂O groups"}, {"frequency_cm-1": 285, "symmetry": "Au", "relative_intensity": 0, "raman_active": false, "kinetic_energy": "O 87%", "motion": "shifts H₂O groups"}, {"frequency_cm-1": 290, "symmetry": "Au", "relative_intensity": 1, "raman_active": false, "kinetic_energy": "O 69%, Na 24%"}, {"frequency_cm-1": 318, "symmetry": "Ag", "relative_intensity": null, "raman_active": true, "kinetic_energy": "O 79%", "motion": "shifts H₂O groups"}, {"frequency_cm-1": 322, "symmetry": "Au", "relative_intensity": 2, "raman_active": false, "kinetic_energy": "O 76%, Na 17%", "motion": "shifts H₂O groups"}, {"frequency_cm-1": 330, "symmetry": "Ag", "relative_intensity": null, "raman_active": true, "kinetic_energy": "O 76%, Na 16%", "motion": "shifts H₂O groups"}, {"frequency_cm-1": 408, "symmetry": "Au", "relative_intensity": 3, "raman_active": false, "kinetic_energy": "O 78%, Cl 17%", "motion": "bends ClO₂ groups"}, {"frequency_cm-1": 411, "symmetry": "Ag", "relative_intensity": null, "raman_active": true, "kinetic_energy": "O 79%, Cl 15%", "motion": "bends ClO₂ groups"}, {"frequency_cm-1": 564, "symmetry": "Ag", "relative_intensity": null, "raman_active": true, "kinetic_energy": "H 96%", "motion": "turns H₂O groups"}, {"frequency_cm-1": 574, "symmetry": "Ag", "relative_intensity": null, "raman_active": true, "kinetic_energy": "H 95%", "motion": "turns H₂O groups"}, {"frequency_cm-1": 575, "symmetry": "Au", "relative_intensity": 6, "raman_active": false, "kinetic_energy": "H 97%", "motion": "turns H₂O groups"}, {"frequency_cm-1": 637, "symmetry": "Ag", "relative_intensity": null, "raman_active": true, "kinetic_energy": "H 93%", "motion": "turns H₂O groups"}, {"frequency_cm-1": 638, "symmetry": "Au", "relative_intensity": 11, "raman_active": false, "kinetic_energy": "H 97%", "motion": "turns H₂O groups"}, {"frequency_cm-1": 658, "symmetry": "Ag", "relative_intensity": null, "raman_active": true, "kinetic_energy": "H 96%", "motion": "turns H₂O groups"}, {"frequency_cm-1": 671, "symmetry": "Au", "relative_intensity": 8, "raman_active": false, "kinetic_energy": "H 94%", "motion": "turns H₂O groups"}, {"frequency_cm-1": 675, "symmetry": "Au", "relative_intensity": 7, "raman_active": false, "kinetic_energy": "H 94%", "motion": "turns H₂O groups"}, {"frequency_cm-1": 683, "symmetry": "Ag", "relative_intensity": null, "raman_active": true, "kinetic_energy": "H 93%", "motion": "turns H₂O groups"}, {"frequency_cm-1": 716, "symmetry": "Ag", "relative_intensity": null, "raman_active": true, "kinetic_energy": "H 94%", "motion": "turns H₂O groups"}, {"frequency_cm-1": 725, "symmetry": "Au", "relative_intensity": 4, "raman_active": false, "kinetic_energy": "H 96%", "motion": "turns H₂O groups"}, {"frequency_cm-1": 731, "symmetry": "Ag", "relative_intensity": null, "raman_active": true, "kinetic_energy": "H 96%", "motion": "turns H₂O groups"}, {"frequency_cm-1": 745, "symmetry": "Au", "relative_intensity": 2, "raman_active": false, "kinetic_energy": "H 94%", "motion": "turns H₂O groups"}, {"frequency_cm-1": 757, "symmetry": "Au", "relative_intensity": 18, "raman_active": false, "kinetic_energy": "H 94%", "motion": "turns H₂O groups"}, {"frequency_cm-1": 801, "symmetry": "Au", "relative_intensity": 15, "raman_active": false, "kinetic_energy": "O 57%, Cl 25%, H 18%", "motion": "stretches Cl–O"}, {"frequency_cm-1": 803, "symmetry": "Ag", "relative_intensity": null, "raman_active": true, "kinetic_energy": "O 66%, Cl 30%", "motion": "stretches Cl–O"}, {"frequency_cm-1": 817, "symmetry": "Au", "relative_intensity": 17, "raman_active": false, "kinetic_energy": "H 87%", "motion": "turns H₂O groups"}, {"frequency_cm-1": 825, "symmetry": "Ag", "relative_intensity": null, "raman_active": true, "kinetic_energy": "H 72%, O 18%", "motion": "turns H₂O groups"}, {"frequency_cm-1": 838, "symmetry": "Au", "relative_intensity": 13, "raman_active": false, "kinetic_energy": "H 63%, O 23%", "motion": "turns H₂O groups"}, {"frequency_cm-1": 844, "symmetry": "Au", "relative_intensity": 14, "raman_active": false, "kinetic_energy": "O 49%, H 30%, Cl 21%", "motion": "stretches Cl–O"}, {"frequency_cm-1": 845, "symmetry": "Ag", "relative_intensity": null, "raman_active": true, "kinetic_energy": "H 96%", "motion": "turns H₂O groups"}, {"frequency_cm-1": 872, "symmetry": "Ag", "relative_intensity": null, "raman_active": true, "kinetic_energy": "O 50%, H 27%, Cl 22%", "motion": "stretches Cl–O"}, {"frequency_cm-1": 1607, "symmetry": "Au", "relative_intensity": 7, "raman_active": false, "kinetic_energy": "H 94%", "motion": "bends H₂O groups"}, {"frequency_cm-1": 1640, "symmetry": "Au", "relative_intensity": 8, "raman_active": false, "kinetic_energy": "H 94%", "motion": "bends H₂O groups"}, {"frequency_cm-1": 1693, "symmetry": "Ag", "relative_intensity": null, "raman_active": true, "kinetic_energy": "H 94%", "motion": "bends H₂O groups"}, {"frequency_cm-1": 1696, "symmetry": "Au", "relative_intensity": 5, "raman_active": false, "kinetic_energy": "H 94%", "motion": "bends H₂O groups"}, {"frequency_cm-1": 1698, "symmetry": "Ag", "relative_intensity": null, "raman_active": true, "kinetic_energy": "H 94%", "motion": "bends H₂O groups"}, {"frequency_cm-1": 1709, "symmetry": "Ag", "relative_intensity": null, "raman_active": true, "kinetic_energy": "H 94%", "motion": "bends H₂O groups"}, {"frequency_cm-1": 3325, "symmetry": "Ag", "relative_intensity": null, "raman_active": true, "kinetic_energy": "H 94%", "motion": "stretches O–H"}, {"frequency_cm-1": 3333, "symmetry": "Au", "relative_intensity": 100, "raman_active": false, "kinetic_energy": "H 94%", "motion": "stretches O–H"}, {"frequency_cm-1": 3363, "symmetry": "Au", "relative_intensity": 78, "raman_active": false, "kinetic_energy": "H 95%", "motion": "stretches O–H"}, {"frequency_cm-1": 3373, "symmetry": "Ag", "relative_intensity": null, "raman_active": true, "kinetic_energy": "H 94%", "motion": "stretches O–H"}, {"frequency_cm-1": 3436, "symmetry": "Ag", "relative_intensity": null, "raman_active": true, "kinetic_energy": "H 93%", "motion": "stretches O–H"}, {"frequency_cm-1": 3442, "symmetry": "Au", "relative_intensity": 76, "raman_active": false, "kinetic_energy": "H 95%", "motion": "stretches O–H"}, {"frequency_cm-1": 3472, "symmetry": "Ag", "relative_intensity": null, "raman_active": true, "kinetic_energy": "H 95%", "motion": "stretches O–H"}, {"frequency_cm-1": 3490, "symmetry": "Au", "relative_intensity": 68, "raman_active": false, "kinetic_energy": "H 93%", "motion": "stretches O–H"}, {"frequency_cm-1": 3516, "symmetry": "Ag", "relative_intensity": null, "raman_active": true, "kinetic_energy": "H 94%", "motion": "stretches O–H"}, {"frequency_cm-1": 3523, "symmetry": "Au", "relative_intensity": 59, "raman_active": false, "kinetic_energy": "H 93%", "motion": "stretches O–H"}, {"frequency_cm-1": 3604, "symmetry": "Ag", "relative_intensity": null, "raman_active": true, "kinetic_energy": "H 94%", "motion": "stretches O–H"}, {"frequency_cm-1": 3617, "symmetry": "Au", "relative_intensity": 56, "raman_active": false, "kinetic_energy": "H 94%", "motion": "stretches O–H"}]}, "ground_state": {"method": "r²SCAN+rVV10", "program": "dft", "energy_above_hull_meV_per_atom": 96, "magnetic_order": "none"}, "notes_on_the_results": {"notes": ["The Born charges, as means over directions and each element's atoms, are 1.08 for Na, 0.56 for H, 1.04 for Cl and −1.09 for O. A line's dipole needn't follow from the mean Born charges, since their principal values run from 0.25 to 1.24 for H, from 0.27 to 2.09 for Cl and from −1.79 to −0.71 for O.", "The remaining notes are on the crystal's structure and ground state.", "Its volume ends 8% smaller than in the measured structure from which it began. The calculation leaves out thermal and zero-point expansion."]}, "run_times": {"this_property": ["r²SCAN+rVV10 finite-difference Γ-point phonons with their ground state (26 atoms, 48 k-points): 4.0 min on 16 vCPUs (AMD EPYC).", "r²SCAN DFPT permittivity and Born charges with their ground state (26 atoms, 48 k-points, further k-points of its own for the field's response): 13 s on 16 vCPUs (AMD EPYC).", "Together these used 67 vCPU-minutes."]}}